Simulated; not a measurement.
{"formula": "Ba2Pd4AgSb3", "space_group": "P-4m2", "property": "surface energy and work function", "of": {"face": "(0 0 1)", "terminations": ["half a plane of Ba, with Pd at 1.31 Å beneath it as cut", "half a plane of Ba, with Sb at 1.37 Å beneath it as cut"]}, "method": {"name": "r²SCAN on a slab", "program": "dft", "known_error": "In our r²SCAN tests, work functions were 0.2 eV too low on average and up to 0.7 (37 faces of 16 crystals), and five elements' mean surface energies within 21% of measurement; compounds' are untested."}, "notes": ["The surface stress is rough: in our test on one face of a metal, it went from 0.8 to 1.9 N/m with the mesh and the thickness.", "The cut leaves half of one plane on each side, and a face that ends in a whole plane can have very different values.", "The cut breaks 17.8 Ba–Pd (3.58 to 3.60 Å), 13.4 Ba–Sb (3.56 to 3.62 Å), 4.5 Ba–Ag (3.56 Å) and 4.5 Pd–Sb (2.68 Å) bonds per nm², for the two new faces together.", "The slab's two sides differ, so its energy and stress are their means, and any pair of numbers is in the order of the terminations.", "The slab is bare and stoichiometric. A learned potential (PET-OMat) chose its cut and starting positions, from which r²SCAN relaxed it, with its middle held. A reconstruction may have been missed, and no other thickness was tried.", "The values leave out spin–orbit coupling."], "structure": {"cell": {"a": 4.735, "c": 10.688}, "sites": [["Ba", "2g", 0, 0.5, 0.2516], ["Pd", "1a", 0, 0, 0], ["Pd", "1b", 0.5, 0.5, 0], ["Pd", "2g", 0, 0.5, 0.6256], ["Ag", "1c", 0.5, 0.5, 0.5], ["Sb", "1d", 0, 0, 0.5], ["Sb", "2g", 0, 0.5, 0.8763]], "relaxed_in": "r²SCAN", "starting_structure": "a calculated one from the Alexandria database", "slab": {"atoms": 20, "thickness_A": 10.7, "surface_cell": {"a": 6.7, "b": 6.7, "gamma": 90.0}}}, "values": {"mean_surface_energy_J_per_m2": 0.92, "work_function_eV": [1.82, 1.89], "mean_tensile_surface_stress_averaged_over_directions_N_per_m": 0.0, "outer_atoms_move_out_from_slab_middle_A": [{"Ba": -0.27}, {"Ba": -0.25}]}, "ground_state": {"method": "r²SCAN", "program": "dft", "energy_above_hull_meV_per_atom": 0, "magnetic_order": "none"}, "notes_on_the_results": {"notes": ["Another cut of this face gives 0.97 J/m², as the mean of its two sides."]}, "run_times": {"this_property": ["The learned potential PET-OMat, first guess at the structure, which DFT may not use (10 atoms): 7 s on 4 vCPUs (AMD EPYC).", "The learned potential PET-OMat, screening and relaxations of candidate slabs, 3 runs (at most 112 atoms): from 27 s (1 face) to 3.6 min (13 faces) on 16 vCPUs, summing to 4.8 min.", "r²SCAN relaxation in a fixed cell, 4 runs (cell with vacuum): from 38 s (10 atoms, 64 k-points, 4 steps) to 3.8 min (40 atoms, 18 k-points, 7 steps) on 16 vCPUs (Intel Xeon), summing to 7.6 min.", "r²SCAN single point, 7 runs: from 25 s (10 atoms, 1,008 k-points) to 3.2 min (30 atoms, 72 k-points, cell with vacuum) on 16 vCPUs, summing to 10 min.", "r²SCAN single point (10 atoms, 144 k-points, cell with vacuum): 2.0 min on 4 vCPUs (Intel Xeon).", "Together these used 6.2 vCPU-hours.", "These runs were for 4 cuts of its faces together."]}}